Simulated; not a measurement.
{"formula": "Zr2PtCu", "space_group": "P2_1/m", "property": "electric field gradients and quadrupole couplings", "method": {"name": "r²SCAN", "program": "dft", "known_error": "These runs use's own PAW data, which differ from the ground state's."}, "notes": ["The gradients are for atoms at rest. Vzz is the tensor's principal value of largest size. A coupling is the size of eQVzz/h, for the isotope's tabulated quadrupole moment Q (Stone, IAEA, INDC(NDS)-0833, 2021). A site's number counts its element's sites in the structure's order.", "Spin–orbit coupling is left out, which can move the gradients at and beside Pt. In our tests it moved some heavy elements' by next to nothing, and Bi's in Bi₂Se₃ by over half.", "We haven't compared a gradient at Pt with measurement, so the known error doesn't cover it."], "caution": "Some of these results are doubtful; see the notes after them.", "structure": {"cell": {"a": 5.295, "b": 4.25, "c": 6.763, "beta": 104.84}, "sites": [["Zr", "2e", 0.2238, 0.25, 0.4375], ["Zr", "2e", 0.2102, 0.25, 0.9375], ["Pt", "2e", 0.6705, 0.25, 0.2862], ["Cu", "2e", 0.6606, 0.25, 0.7931]], "relaxed_in": "r²SCAN", "starting_structure": "a calculated one from the Alexandria database"}, "values": {"sites": {"Zr1": {"Vzz_1e21_V_per_m2": -3.3, "asymmetry": 0.17, "isotope": "91Zr", "quadrupole_coupling_size_MHz": 14.1, "highest_NQR_line_MHz": 4.19}, "Zr2": {"Vzz_1e21_V_per_m2": 3.22, "asymmetry": 0.12, "isotope": "91Zr", "quadrupole_coupling_size_MHz": 13.7, "highest_NQR_line_MHz": 4.1}, "Pt": {"Vzz_1e21_V_per_m2": 24.8, "asymmetry": 0.14, "Vzz_axis": "at 85° to its shortest bond (to Cu)"}, "Cu": {"Vzz_1e21_V_per_m2": 5.08, "asymmetry": 0.28, "isotope": "63Cu", "quadrupole_coupling_size_MHz": 27.0, "highest_NQR_line_MHz": 13.7}}}, "ground_state": {"method": "r²SCAN", "program": "dft", "energy_above_hull_meV_per_atom": 0, "magnetic_order": "none"}, "notes_on_the_results": {"notes": ["By Löwdin's projections in the DFT code, Pt's d orbitals hold 8.85 electrons, and dxy + dx²−y² − (dxz + dyz)/2 − dz² is −0.03, with z along the axis of Vzz. These counts move charge from anions to cations, so they compare only between sites with like neighbours, and to about 0.03 electron. A positive imbalance makes Vzz more positive, but uneven p orbitals, which aren't counted, often outweigh it.", "The gradient at Pt is what is left of large parts that cancel.", "At Zr1, Zr2 and Cu, a coarser mesh of k-points may change the gradient by up to a quarter, or by 0.04 × 10²¹ V/m² where it is small."]}, "run_times": {"this_property": ["r²SCAN single point with electric field gradients (8 atoms, 2,704 k-points): 31 s on 16 vCPUs (Intel Xeon).", "r²SCAN single point with electric field gradients on a coarser k-mesh as a check (8 atoms, 1,260 k-points): 2.3 min on 4 vCPUs (Intel Xeon).", "r²SCAN single point (8 atoms, 616 k-points): 20 s on 16 vCPUs (AMD EPYC).", "Together these used 23 vCPU-minutes."]}}